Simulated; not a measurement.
{"formula": "Ge2SbTe4", "space_group": "C2/m", "property": "relaxed structure and formation energy", "method": {"name": "r²SCAN+rVV10", "program": "dft", "known_error": "On compounds with a large volume per atom in our tests, it missed measured formation enthalpies by 0.06 eV per atom and volumes by 1.7% on average. Its competing phases and elements may have used any of our builds. Put on one zero, their energies agreed within 0.13 meV per atom in nine of ten, but about one magnetic run in fifty ended in another state."}, "notes": ["A learned potential took the relaxation's first steps, and DFT finished it. No distortion of lower symmetry was looked for, except any that an order of spins or orbitals brings, so the crystal may be unstable against one.", "The values with spin–orbit coupling rest on a further run, with no atom moved. All the others leave it out.", "The hull is built from a list of measured and predicted phases of these elements, in the same method. Most of those were relaxed by a learned potential and then loosely by DFT, which in a few left the potential's cell as it was.", "The states at the Fermi level are averaged over about 0.1 eV.", "A label such as Te1 counts that element's sites, in the structure's order.", "The formation energy is relative to diamond Ge, rhombohedral Sb and trigonal Te.", "Our list of phases has no other structure of this formula, so none was compared."], "structure": {"cell": {"a": 16.068, "b": 4.076, "c": 7.153, "beta": 115.79}, "sites": [["Ge", "4i", 0.2544, 0, 0.282], ["Sb", "2a", 0, 0, 0], ["Te", "4i", 0.1291, 0, 0.4662], ["Te", "4i", 0.3694, 0, 0.04]], "relaxed_in": "r²SCAN+rVV10", "before_relaxation": {"source": "a calculated one from the Alexandria database", "space_group": "C2/m", "cell": {"a": 16.278, "b": 4.109, "c": 7.309, "beta": 116.22}, "sites": [["Ge", "4i", 0.2531, 0, 0.2832], ["Sb", "2a", 0, 0, 0], ["Te", "4i", 0.1292, 0, 0.4634], ["Te", "4i", 0.3686, 0, 0.0375]]}}, "values": {"formation_energy_eV_per_atom": -0.01, "energy_above_hull_meV_per_atom": 87, "cohesive_energy_eV_per_atom": 3.0, "band_gap_eV": 0.0, "states_at_fermi_level_per_eV_per_atom": 0.36, "unenhanced_sommerfeld_coefficient_mJ_per_K2_per_mol_of_atoms": 0.85, "density_g_per_cm3": 6.12, "volume_Å3_per_atom": 30.13, "magnetic_order": "none", "formation_energy_with_spin_orbit_eV_per_atom": -0.006, "band_gap_with_spin_orbit_eV": 0.0, "states_at_fermi_level_with_spin_orbit_per_eV_per_atom": 0.37, "dimensions_of_bonding": 3, "is_polar": false, "nearest_neighbours_Å": {"Ge–Te": 2.82, "Sb–Te": 3.03}, "neighbours": {"Ge": "6 Te at 2.82 to 3.07 Å [GeTe₆ octahedron, angles 83 to 96°]", "Sb": "6 Te (4 at 3.03 and 2 at 3.07 Å) [SbTe₆ octahedron, angles 85 to 95°]", "Te1": "3 Ge (2 at 2.82 and 1 at 2.84 Å) and 1 Sb at 3.07 Å", "Te2": "2 Sb at 3.03 Å and 3 Ge (1 at 3.03 and 2 at 3.07 Å)"}, "shortest_distances_of_other_pairs_Å": {"Ge–Sb": 3.69, "Ge–Ge": 3.78}, "lowest_mixture_of_other_formulas": [{"formula": "GeSbTe3", "space_group": "R-3", "share_of_atoms": 0.714, "formation_energy_eV_per_atom": -0.108, "structure_is_by_analogy": true}, {"formula": "GeTe", "space_group": "R-3m", "share_of_atoms": 0.286, "formation_energy_eV_per_atom": -0.069, "structure_is_from": "Alexandria"}], "energy_above_that_mixture_meV_per_atom": 87}, "measured": ["Measured on Ge2SbTe4 (NaCl type, metastable, Fm-3m): density 6.23 g/cm³ (film, X-ray reflectometry).", "Measured on Ge2SbTe4 (amorphous): density 5.9 g/cm³ (film, X-ray reflectometry)."], "notes_on_the_results": {"notes": ["Through its 6 Te, Ge shares a face with 1 Sb, edges with 6 Ge, and corners with 6 Sb. Through its 6 Te, Sb shares faces with 2 Ge, edges with 2 Sb, and corners with 12 Ge.", "No moments survive from a start with parallel spins."]}, "run_times": {"relaxation_and_ground_state": ["The learned potential PET-MAD, first guess at the structure, which DFT may not use (7 atoms): 21 s on 4 vCPUs (AMD EPYC).", "r²SCAN+rVV10 single point, 2 runs (7 atoms): 16 s (160 k-points, light settings) and 24 s (48 k-points, spin-polarised) on 4 vCPUs (AMD EPYC).", "r²SCAN+rVV10 single point (7 atoms, 160 k-points, spin-polarised, light settings): 10 s on 16 vCPUs (Intel Xeon).", "r²SCAN+rVV10 relaxation, 2 runs (7 atoms): 12 s (200 k-points, 8 steps) and 20 s (432 k-points, 6 steps) on 16 vCPUs (AMD EPYC).", "r²SCAN+rVV10 single point with band energies (7 atoms, 240 k-points, bands at 282 k-points): 12 s on 16 vCPUs (AMD EPYC).", "r²SCAN+rVV10 single point with density of states (7 atoms, 80 k-points, 640-point k-mesh for the density of states): 9 s on 16 vCPUs (AMD EPYC).", "r²SCAN+rVV10+SOC single point with density of states (7 atoms, 80 k-points, 640-point k-mesh for the density of states): 24 s on 16 vCPUs (AMD EPYC).", "Together these used 27 vCPU-minutes."]}}